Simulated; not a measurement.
{"material": "amorphous Si₆₁B₃₉ oxynitride with 23% N", "nominal_atomic_percent": {"B": 14.89, "N": 14.22, "O": 47.6, "Si": 23.29}, "how_its_cells_were_made": "The learned potential PET-MAD-S 1.6 cooled 6 melts of about 100 atoms (starting temperature 3900 to 4500 K) at 110 to 120 K/ps, with its pressure corrected to DFT's, to 45% of their starting temperature, and then to 300 K in a few ps. VASP, in r²SCAN+rVV10 without spin, then relaxed each glass's atoms and volume at 0 K. Springs kept the hot anions from pairing. So fast a quench leaves more disorder than a real glass has, and the composition may really crystallise or unmix.", "caution": "Some of these results are doubtful; see the notes after them.", "cell": "Number 4 of 6. One cell's values scatter about the glass's.", "atoms_in_the_cell": {"B": 15, "N": 15, "O": 48, "Si": 24}, "structure": {"method": "A learned potential's quench, last relaxed in r²SCAN+rVV10 by our DFT code.", "cubic_cell_side_angstrom": 11.148, "positions_angstrom": {"B": [[0.1, 5.85, 2.17], [6.74, 7.77, 6.15], [0.39, 2.53, 6.3], [8.55, 6.19, 6.63], [3.61, 0.93, 2.13], [3.8, 8.12, 2.69], [3.96, 2.6, 3.77], [6.46, 10.11, 6.67], [5.68, 3.46, 6.53], [0.18, 4.04, 8.45], [3.74, 4.83, 4.3], [7.63, 4.69, 5.13], [0.2, 1.23, 4.01], [7.08, 4.83, 2.65], [8.47, 9.23, 7.85]], "N": [[3.0, 0.8, 7.93], [6.42, 9.08, 5.63], [0.19, 0.3, 0.97], [3.79, 5.9, 5.26], [0.99, 7.81, 7.83], [1.93, 1.69, 10.4], [4.78, 1.95, 9.86], [4.82, 8.22, 3.69], [4.91, 1.04, 1.49], [0.77, 11.06, 3.76], [0.17, 3.3, 7.27], [0.67, 1.62, 5.32], [1.05, 10.15, 6.53], [8.91, 5.4, 5.47], [10.23, 7.17, 9.91]], "O": [[10.56, 1.88, 3.12], [0.51, 5.36, 8.45], [8.9, 8.15, 1.04], [11.1, 3.43, 9.69], [8.03, 3.94, 2.21], [1.35, 5.82, 1.62], [5.3, 2.34, 3.77], [5.83, 6.87, 6.61], [3.18, 0.42, 5.42], [1.72, 6.92, 10.32], [5.67, 10.92, 3.82], [0.54, 3.03, 1.08], [6.83, 2.55, 0.28], [8.69, 5.85, 7.93], [9.0, 7.42, 3.56], [3.1, 1.94, 2.94], [4.97, 4.43, 7.23], [4.54, 3.6, 0.91], [7.57, 10.19, 7.47], [3.81, 6.07, 0.63], [3.01, 9.36, 8.31], [7.45, 1.39, 2.56], [2.19, 4.38, 10.69], [9.85, 9.82, 2.73], [9.77, 9.23, 7.42], [6.22, 5.45, 1.77], [5.11, 2.21, 6.5], [0.76, 10.8, 9.17], [11.05, 5.84, 3.53], [9.29, 2.09, 0.83], [6.92, 3.84, 5.98], [2.93, 10.92, 2.18], [6.97, 5.07, 3.98], [8.05, 7.44, 6.29], [10.16, 5.87, 1.31], [3.57, 6.67, 7.9], [2.4, 10.24, 10.91], [2.67, 7.58, 3.32], [10.73, 7.64, 5.52], [8.09, 6.27, 10.58], [3.49, 3.54, 4.66], [7.27, 9.18, 2.9], [3.95, 5.1, 2.99], [3.05, 8.31, 5.95], [1.15, 9.12, 1.77], [8.01, 8.31, 8.77], [3.78, 8.59, 1.41], [5.38, 10.9, 6.88]], "Si": [[6.06, 9.34, 3.99], [1.55, 0.09, 5.29], [1.9, 10.55, 8.02], [2.25, 5.84, 0.26], [2.6, 9.66, 1.24], [3.31, 1.55, 9.41], [2.68, 7.98, 7.52], [8.68, 6.9, 9.19], [10.72, 1.83, 1.5], [4.67, 5.05, 1.55], [4.22, 0.84, 6.65], [4.53, 5.91, 6.8], [8.74, 8.65, 2.56], [1.18, 0.17, 10.68], [9.94, 6.54, 4.53], [5.91, 1.07, 2.89], [0.56, 6.81, 9.16], [0.19, 10.3, 2.33], [7.9, 2.52, 1.46], [9.42, 6.84, 0.26], [1.15, 3.18, 10.74], [11.14, 8.7, 6.74], [5.23, 2.26, 0.27], [3.59, 7.48, 4.68]]}}, "density": {"method": "The volume that VASP's r²SCAN+rVV10 gave after the learned potential's quench.", "known_error": "It was 4% from the measured density (root mean square) in 45 oxide glasses and dense films.", "g_per_cm3": 2.17}, "thermal_conductivity": {"method": "Calculated by the harmonic theory of Allen and Feldman, in r²SCAN+rVV10 without spin, by our plane-wave PAW DFT code. That relaxed the cell's atoms again at its volume, to 0.003 eV/Å, and found its force constants by perturbation theory, at 500 eV and Γ. They were interpolated to 4×4×4 wavevectors, with the long-ranged forces of the Born charges. A mode's diffusivity sums its couplings to the others by the heat flux, and we gave that sum's delta function a Gaussian's standard deviation of 1.8 meV, which is four spacings of the lower half of the modes. The modes have Bose–Einstein statistics, and the structure is frozen at every temperature. Anharmonicity, the long free paths of sound waves, any electrons' heat and a film's interfaces are left out.", "known_error": "It usually reads low, and it failed its check on films. For about 55 bulk oxide glasses at room temperature, it gave a median 0.8 of the measured value, and 0.65 to 1.1 for eight in ten. About a quarter of those were measured as diffusivities, which we multiplied by our own heat capacities. For 19 oxide and nitride films the median was 0.8 too, but that range was 0.5 to 1.6, and it predicted the changes between one laboratory's films no better than assuming none. In–Zn and In–Ga–Zn oxides read 0.45 to 0.75, and no oxide of Hf or Zr could be checked. Other temperatures are nearly unchecked, and the cold values can be much lower still, as Si₃N₄'s was at 100 K.", "at_300_k_w_per_m_k": 0.76, "along_x_y_and_z_at_300_k_w_per_m_k": [0.738, 0.721, 0.82], "by_temperature_w_per_m_k": {"100 K": 0.355, "150 K": 0.503, "200 K": 0.612, "250 K": 0.695, "300 K": 0.76, "400 K": 0.853, "500 K": 0.914, "600 K": 0.956}}, "dielectric_response": {"method": "Perturbation theory in r²SCAN+rVV10 by our DFT code, on a shifted 2×2×2 mesh, with the ions' part from the harmonic modes at Γ. One soft mode can dominate that part in a cell.", "known_error": "These weren't themselves checked against measurements. In 356 oxide cells both constants were a median 2% above those of a method in VASP, whose static constant erred by about 25% against measured oxides. That one was 1.6 to 1.8 times too high for five of nine films with much La or Zr, and only 0.4 to 0.6 of the four highest measured constants, those of Nb₂O₅, SrTa₂O₆, LaLuO₃ and a bismuth borate.", "electronic_dielectric_constant": 2.43, "static_dielectric_constant": 4.17, "mean_born_charges_e": {"B": 2.16, "N": -1.95, "O": -1.64, "Si": 3.15}}, "notes_on_the_results": {"caution": ["In this cell, as last relaxed in r²SCAN+rVV10 by our DFT code, boron has only two neighbours within 2 Å at 1 of 15 sites. The learned potential's fast quench often leaves such atoms, which a real glass needn't have. In r²SCAN+rVV10, cells with them typically have a harmonic mode at 1,800 to 2,100 cm⁻¹, which cells without them lack."]}, "run_times": ["r²SCAN+rVV10 relaxation, perturbation theory with a field and Allen–Feldman sums in our DFT code (102 atoms): 381 s on 16 vCPUs (AMD EPYC)."]}